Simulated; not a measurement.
{"property": "XPS core-level shifts at a defect", "host": "β-Ga₂O₃", "formula": "Ga2O3", "space_group": "C2/m", "defect": "Ge on a site of Ga next to Zn on a site of Ga", "symbol": "Ge_Ga–Zn_Ga(0)", "charge": 0, "series": ["Core-level shifts of Ge in β-Ga₂O₃", "Core-level shifts of Zn in β-Ga₂O₃", "Core-level shifts of the host's atoms around a guest on a site of Ga next to Zn on a site of Ga in β-Ga₂O₃"], "method": "Every value is calculated by DFT, and not measured, in the plane-wave PAW program VASP 6.6.1. The cell has 170 sites, on a lattice from r²SCAN in our DFT code, with one mean-value k-point, a cutoff of 410 eV, a finer grid for the density than usual and the PAW files Ga_d_GW, Ge_d_GW, O and Zn. The start is the lowest state of this charge in an earlier search of many sites, shapes and spins, in r²SCAN and HSE06. Its relaxation is in the meta-GGA r²SCAN, as a closed shell. That state's bonds, charges and core levels are used to choose at most three atoms, within 5.5 Å of the defect. On that structure, r²SCAN, the screened hybrid HSE06 and the GGA PBEsol give each one's binding energy as the difference of two total energies (ΔSCF), without and with a whole core hole. Its electron leaves the cell, the valence electrons relax, and the atoms and the other core electrons are held. The hole has no spin, and there is no spin–orbit coupling. Such an energy holds a constant of the PAW file, so only its shift is given, from a reference in the same supercell. Our own code aligns each cell with the perfect one by its far atoms' core levels, and takes out the potential of a charged defect's images, as Kumagai and Oba's point charges (Phys. Rev. B 89, 195205) in the crystal's calculated static permittivity. Bader charges are from critic2, with the smooth valence density summed in the whole density's basins, so they can differ from all-electron ones. The warm-ups start from neutral atoms' density, which in a charged cell draws a harmless warning from VASP's mixer (BRMIX).", "definitions": "A positive shift is to a higher binding energy. It's that between two peaks of one sample, with one Fermi level, in the limit of few defects. A defect that moves the Fermi level also moves all the peaks together, which isn't counted. A charged defect's own potential is counted, with no screening by free carriers or by a nearby defect of the other sign. The initial-state part is from the Kohn–Sham core level in the ground state, and the screening part is the rest, which is negative where the electrons screen the hole better than at the reference. The final state is the one that an SCF with a closed shell reached, and there are no satellites, widths or intensities. Few atoms lie beside a dilute defect, so a shift doesn't show that its peak could be seen. A small v is a vacancy.", "lab_check": "This method missed its lab check, whose mark was a mean miss of 25%. On 36 shifts of a host's atom with one or two known bonds changed, r²SCAN's mean miss was 0.63 eV, or 56% of the measured shifts' mean size (59% in HSE06 and 52% in PBEsol). Of the 34 that were measured at 0.3 eV or more, it gave 33 the right sign and 1 almost no shift, but it gave the smaller shift of Si–H in silicon the wrong sign. All are lines of O, C, Si, Ge or As, so no metal's line was checked, and none was measured at a lone defect in a bulk crystal. They are of the same bond at a surface, at an interface or in a film, where its strain, screening and charge differ. Our shift was too large in 13 of the 14 where our defect was charged (mostly O–H), and too small in 15 of the 22 where it was neutral. On 6 shifts between two forms of a guest, mostly in heavily doped or implanted samples, r²SCAN's mean miss was 2.55 eV (89%), with every sign right. Most of that miss is from two shifts in SiO₂ between forms of opposite charge, which it made about 2.5 times too large.", "known_error": "In our tests in r²SCAN, a cell about twice as large moved 35 shifts at 16 charged defects by a mean 0.02 eV (1.5% of their mean size) and at most 0.08, and 12 shifts at 6 neutral ones by a mean 0.04 eV (6%) and at most 0.15, at a deep defect in silicon. A cutoff of 600 eV with harder PAW files for the light elements moved 20 shifts by a mean 0.01 eV (0.7%). Like atoms' core levels in the perfect cells differ by up to 0.04 eV, and mostly by under 0.01, so a shift of under 0.1 eV means little. Searching 61 defects again, with three times the random moves, found a lower state at 7 of their 183 stable charges (4%).", "lines": [{"line": "Ge 2p", "atom": "Ge1", "which": "the defect's own Ge", "neighbours_in_r²SCAN": "4 O at 1.74 to 1.79 Å", "Bader_charge_in_r²SCAN_e": 2.44, "against": "the line of Ge_Ga(+1) in the same crystal", "shift_eV": {"r²SCAN": -0.52, "HSE06": -0.53, "PBEsol": -0.51}, "agreement_between_methods": "The three methods agree on the sign. They span 0.02 eV, or 4% of their mean size.", "parts_in_r²SCAN_eV": {"initial_state": -0.52, "screening": 0.0}, "alignment_and_images_included_in_r²SCAN_eV": -0.34, "reference_sites_in_r²SCAN": [{"neighbours": "4 O at 1.76 to 1.78 Å", "Bader_charge_e": 2.44}]}, {"line": "Zn 2p", "atom": "Zn2", "which": "the defect's own Zn", "neighbours_in_r²SCAN": "4 O at 1.90 to 1.97 Å", "Bader_charge_in_r²SCAN_e": 1.32, "against": "the line of Zn_Ga(-1) in the same crystal", "shift_eV": {"r²SCAN": 0.53, "HSE06": 0.55, "PBEsol": 0.58}, "agreement_between_methods": "The three methods agree on the sign. They span 0.05 eV, or 9% of their mean size.", "parts_in_r²SCAN_eV": {"initial_state": 0.86, "screening": -0.33}, "alignment_and_images_included_in_r²SCAN_eV": 0.29, "reference_sites_in_r²SCAN": [{"neighbours": "6 O at 2.00 to 2.21 Å", "Bader_charge_e": 1.38}]}, {"line": "O 1s", "atom": "O3", "which": "the O whose bonds the defect changes most, or one of several such, which is on or near a site of its own, 1.7 Å from the nearest part of the defect", "neighbours_in_r²SCAN": "1 Ge at 1.74 Å, 1 Ga at 1.94 Å and 1 Zn at 1.97 Å", "Bader_charge_in_r²SCAN_e": -1.29, "against": "the line of O on the same kind of site in the perfect crystal", "shift_eV": {"r²SCAN": 0.17, "HSE06": 0.16, "PBEsol": 0.15}, "shift_from_the_mean_line_of_all_its_sites_eV": {"r²SCAN": 0.29, "HSE06": 0.29, "PBEsol": 0.26}, "agreement_between_methods": "The three methods agree on the sign. They span 0.02 eV, or 13% of their mean size.", "parts_in_r²SCAN_eV": {"initial_state": 0.17, "screening": 0.0}, "alignment_and_images_included_in_r²SCAN_eV": -0.05, "reference_sites_in_r²SCAN": [{"share": 0.33, "neighbours": "4 Ga at 1.87 to 2.08 Å", "Bader_charge_e": -1.31, "shift_from_the_mean_eV": 0.1}, {"is_this_atom's": true, "share": 0.33, "neighbours": "3 Ga at 1.84 to 1.94 Å", "Bader_charge_e": -1.3, "shift_from_the_mean_eV": 0.12}, {"share": 0.33, "neighbours": "3 Ga at 1.84 to 1.94 Å", "Bader_charge_e": -1.3, "shift_from_the_mean_eV": -0.22}]}], "structure_in_r²SCAN": {"shape": "One Ge lies on a 4-fold site of Ga, with 4 O at 1.74 to 1.79 Å. One Zn lies on a 4-fold site of Ga, with 4 O at 1.90 to 1.97 Å. Those two atoms are 3.05 Å apart. The site of Ga that holds Ge is of kind 1 of 2, which has 4 O at 1.84 to 1.87 Å in the perfect crystal. The site of Ga that holds Zn is of kind 1 of 2, which has 4 O at 1.84 to 1.87 Å in the perfect crystal.", "largest_force_eV_per_Å": 0.03, "nearest_and_most_shifted_atoms": {"columns": "atom, x, y and z (Å from the defect's middle), Bader charge (e), and initial-state shift (eV; Ga 2p, Ge 2p, O 1s and Zn 2p) from its own site in the perfect crystal, or for one of the defect's own atoms from its reference", "rows": ["Ge1 0.028 -1.524 -0.002 +2.44 -0.52", "Zn2 -0.028 1.524 0.002 +1.32 +0.86", "O3 1.014 -0.124 0.301 -1.29 +0.17", "O4 -0.455 -1.537 -1.704 -1.29 +0.68", "O5 0.965 -3.015 0.265 -1.30 +0.72", "O6 -1.277 -1.548 1.222 -1.31 +0.46", "O7 -0.492 1.503 -1.843 -1.29 -0.62", "O8 1.051 3.071 0.328 -1.29 -0.71", "O9 -1.385 1.501 1.392 -1.29 -0.43", "Ga10 0.029 4.530 0.014 +1.91 -0.26", "Ga11 -0.018 -4.586 -0.007 +1.91 +0.24", "Ga12 -3.194 1.508 0.623 +1.99 -0.08", "O13 -2.860 3.029 -0.536 -1.30 -0.07", "Ga14 -0.110 3.021 -2.912 +1.99 -0.17", "O15 -2.870 -0.023 -0.537 -1.30 -0.03", "O16 3.286 -1.549 -0.540 -1.30 +0.05"]}, "references": {"Ge_Ga(+1)": "One Ge lies on a 4-fold site of Ga, with 4 O at 1.76 to 1.78 Å. The site of Ga that holds Ge is of kind 1 of 2, which has 4 O at 1.84 to 1.87 Å in the perfect crystal.", "Zn_Ga(-1)": "One Zn lies on a 6-fold site of Ga, with 6 O at 2.00 to 2.21 Å. The site of Ga that holds Zn is of kind 2 of 2, which has 6 O at 1.94 to 2.07 Å in the perfect crystal."}, "primitive_cell_Å": ["0.0000 3.0398 0.0000", "-1.3888 0.0000 5.6410", "6.1283 -1.5199 0.0022"], "supercell_matrix": [[-2, -2, -1], [-4, 1, 0], [1, -1, -2]], "nearest_image_Å": 12.6}, "run_times": ["r²SCAN relaxation in VASP, with core levels and a triplet's single point, 3 runs (170 atoms): 1,405 to 1,948 s each on 16 vCPUs (AMD EPYC, Intel Xeon).", "r²SCAN relaxation of the perfect cell in VASP, with core levels (170 atoms): 1,010 s on 16 vCPUs (AMD EPYC).", "r²SCAN single point in VASP, and its Bader charges in critic2, 4 runs (170 atoms): 582 to 824 s each on 16 vCPUs (AMD EPYC, Intel Xeon).", "r²SCAN single points without a core hole and with each, in VASP, from a semilocal warm-up, 4 runs (170 atoms): 808 to 2,201 s each on 16 vCPUs (AMD EPYC).", "HSE06 single point without a core hole, in VASP, from a semilocal warm-up, 4 runs (170 atoms): 2,408 to 2,926 s each on 16 vCPUs (AMD EPYC).", "HSE06 single point with a core hole, in VASP, from a semilocal warm-up, 8 runs (170 atoms): 2,647 to 4,405 s each on 16 vCPUs (AMD EPYC, Intel Xeon).", "PBEsol single points without a core hole and with each, in VASP, from a semilocal warm-up, 4 runs (170 atoms): 600 to 1,118 s each on 16 vCPUs (AMD EPYC, Intel Xeon).", "PBEsol single point without a core hole, in VASP, from a semilocal warm-up (170 atoms): 371 s on 16 vCPUs (AMD EPYC)."]}